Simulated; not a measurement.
{"formula": "YSbTe", "space_group": "P4/nmm", "property": "plasma frequency and Fermi velocity", "method": {"name": "r²SCAN+rVV10", "program": "The DFT code and BoltzTraP2 26.3.1", "known_error": "In our tests on 28 metals, its plasma frequencies missed the measured ones by 13% in the median and were mostly too high, most of all in the magnets Fe and FeSn, at 1.7 and 2.6 times the measured."}, "caution": "Some of these results are doubtful; see the notes after them.", "structure": {"origin_choice": 2, "cell": {"a": 4.249, "c": 9.282}, "sites": [["Y", "2c", 0.25, 0.25, 0.2767], ["Sb", "2a", 0.75, 0.25, 0], ["Te", "2c", 0.25, 0.25, 0.6234]], "relaxed_in": "r²SCAN+rVV10", "starting_structure": "a calculated one from the Alexandria database"}, "values": {"plasma_frequency_eV": null, "rms_fermi_velocity_1e5_m_per_s": null, "resistivity_times_mean_free_path_1e-16_ohm_m2": null}, "ground_state": {"method": "r²SCAN+rVV10", "program": "dft", "energy_above_hull_meV_per_atom": 0, "magnetic_order": "none"}, "notes_on_the_results": {"notes": ["The sums over the Fermi surface are at 300 K, without spin–orbit coupling. The plasma frequency is Drude's, unscreened. All electrons are taken to have one mean free path λ, which isn't calculated. Correlations that make electrons heavier are left out. The figures below failed a check, so they are only a guide, and aren't given as values.", "The plasma frequency is 4.55 eV in the ab plane and 0.91 along c, with a root mean square of 3.75. The root-mean-square velocity is 8.85 × 10⁵ m/s. On their own k-mesh, these sums have 0.19 states per eV and atom at the Fermi level.", "The resistivity times λ is 28.3 × 10⁻¹⁶ Ω m² in the ab plane and 236 along c, with a harmonic mean of 40.0.", "These figures aren't quite converged: between the two densest k-meshes that were used, the lowest, the middle and the highest plasma frequency differ by 0.06, 0.28 and 0.28 eV, and their root mean square by 6%.", "These figures fail our check of the slopes at some points, where the interpolated ones are about 14% too shallow.", "The remaining notes are on the crystal's structure and ground state.", "Spin–orbit coupling takes the ground state's density of states at the Fermi level from 0.17 to 0.13 per eV per atom."]}, "run_times": {"this_property": ["r²SCAN+rVV10 single point with band energies, 2 runs (6 atoms, 128 k-points): 9 s (bands at 56 k-points) and 13 s (bands at 126 k-points) on 4 vCPUs (AMD EPYC).", "r²SCAN+rVV10 single point with band energies, 17 runs (6 atoms, 128 k-points): from 7 s (bands at 288 k-points) to 32 s (bands at 2,389 k-points) on 16 vCPUs (AMD EPYC), summing to 5.1 min.", "BoltzTraP2, band interpolation and Boltzmann transport, 5 runs (6 atoms): from 7 s (4 bands, 126 irreducible k-points) to 41 s (5 bands, 1,928 irreducible k-points) on 4 vCPUs (AMD EPYC), summing to 84 s.", "BoltzTraP2, band interpolation and Boltzmann transport, 2 runs (6 atoms, 5 bands): 3.6 min (5,280 irreducible k-points) and 19 min (14,336 irreducible k-points) on 32 vCPUs.", "Together these used 14 vCPU-hours."]}}